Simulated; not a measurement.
{"formula": "Rb2KTlI4", "space_group": "P2/m", "property": "electric field gradients and quadrupole couplings", "method": {"name": "r²SCAN+rVV10", "program": "dft", "known_error": "In our tests on 74 crystals, 83 quadrupole couplings of various elements lay typically 10% from the measured ones, and within 25% four times in five, though small ones can be far off."}, "notes": ["The gradients are for atoms at rest. Vzz is the tensor's principal value of largest size. A coupling is the size of eQVzz/h, for the isotope's tabulated quadrupole moment Q (Stone, IAEA, INDC(NDS)-0833, 2021). A site's number counts its element's sites in the structure's order.", "Spin–orbit coupling is left out, which can move the gradients at and beside Tl and I. In our tests it moved some heavy elements' by next to nothing, and Bi's in Bi₂Se₃ by over half.", "We haven't compared a gradient at Tl with measurement, so the known error doesn't cover it.", "The remaining notes are on the crystal's structure and ground state.", "Without spin–orbit coupling, the gap in r²SCAN+rVV10 of a halide of Tl or Pb is typically about 10% too narrow.", "With spin–orbit coupling a gap in r²SCAN+rVV10 is usually too narrow, so it needn't be nearer the real one than the gap without."], "values": {"sites": {"Rb1": {"Vzz_1e21_V_per_m2": -0.59, "asymmetry": 0.18, "isotope": "87Rb", "quadrupole_coupling_size_MHz": 1.89, "highest_NQR_line_MHz": 0.949}, "Rb2": {"Vzz_1e21_V_per_m2": -0.6, "asymmetry": 0.06, "isotope": "87Rb", "quadrupole_coupling_size_MHz": 1.94, "highest_NQR_line_MHz": 0.971}, "K": {"Vzz_1e21_V_per_m2": 0.23, "asymmetry": 0.09, "isotope": "39K", "quadrupole_coupling_size_MHz": 0.338, "highest_NQR_line_MHz": 0.169}, "Tl": {"Vzz_1e21_V_per_m2": 1.01, "asymmetry": 0.29}, "I1": {"Vzz_1e21_V_per_m2": 3.81, "asymmetry": 0.0, "Vzz_axis": "along its bonds to Rb and Tl", "isotope": "127I", "quadrupole_coupling_size_MHz": 63.4, "highest_NQR_line_MHz": 19.0}, "I2": {"Vzz_1e21_V_per_m2": -3.74, "asymmetry": 0.08, "Vzz_axis": "along its bonds to K and Rb", "isotope": "127I", "quadrupole_coupling_size_MHz": 62.3, "highest_NQR_line_MHz": 18.6}}}, "structure": {"cell": {"a": 8.747, "b": 5.044, "c": 8.756, "beta": 109.39}, "sites": [["Rb", "1a", 0, 0, 0], ["Rb", "1f", 0, 0.5, 0.5], ["K", "1e", 0.5, 0.5, 0], ["Tl", "1g", 0.5, 0, 0.5], ["I", "2m", 0.2622, 0, 0.7542], ["I", "2n", 0.2618, 0.5, 0.2535]], "relaxed_in": "r²SCAN+rVV10", "starting_structure": "a calculated one from the Alexandria database"}, "ground_state": {"method": "r²SCAN+rVV10", "program": "dft", "energy_above_hull_meV_per_atom": 9, "magnetic_order": "none"}, "notes_on_the_results": {"notes": ["By Löwdin's projections, I1's p orbital along the axis of Vzz holds 1.84 electrons, and the two across it 1.91 each on average; I2's p orbital along the axis of Vzz holds 1.91 electrons, and the two across it 1.84 each on average. These counts move charge from anions to cations, so they compare only between sites with like neighbours, and to about 0.03 electron. In our tests an imbalance of under 0.2 electron followed the gradient poorly."]}, "run_times": {"this_property": ["r²SCAN+rVV10 single point with electric field gradients (8 atoms, 120 k-points): 39 s on 4 vCPUs (Intel Xeon).", "r²SCAN+rVV10 single point (8 atoms, 120 k-points): 52 s on 4 vCPUs (Intel Xeon).", "Together these used 6.1 vCPU-minutes."]}}